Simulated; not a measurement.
{"formula": "Ba2Cu2CrF12", "space_group": "P-1", "property": "magnetic ordering temperature, exchange couplings and magnons", "method": {"name": "r²SCAN+U (U = 3 eV on Cu and 1 eV on Cr) fit to collinear orders' energies, with a classical Monte Carlo", "program": "The DFT code and UppASD 6.0.2", "known_error": "On oxides and fluorides with a U it was mostly too low, and came within a quarter of the measured ordering temperature for 7 of 9 in our first test but only 1 of 11 in a second, where it gave 0.1 to 2 times the measured one, and it was far too high for a ferromagnetic iodide."}, "notes": ["The couplings are from the energies of collinear orders, with the relaxed crystal held. 28 runs were made, in cells of up to 34 atoms. The k-meshes have 48 to 96 points.", "The Curie–Weiss temperature is much rougher than an ordering temperature, and can have the wrong sign where couplings compete.", "With a U the couplings and magnons may still be too strong. Classical spins order too low, which can hide that in the temperature.", "The remaining notes are on the crystal's structure and ground state.", "In our tests on five chlorides and bromides, the gap in r²SCAN with a U was up to 1.5 eV too narrow. We have tested no fluoride, whose gap may be several eV too narrow.", "r²SCAN+U can choose the wrong magnetic order, or give one to a crystal that really has none."], "structure": {"cell": {"a": 5.289, "b": 6.998, "c": 7.299, "alpha": 65.33, "beta": 70.03, "gamma": 72.4}, "sites": [["Ba", "2i", 0.2163, 0.291, 0.2837], ["Cu", "2i", 0.4504, 0.7153, 0.3307], ["Cr", "1a", 0, 0, 0], ["F", "2i", 0.0309, 0.7352, 0.0023], ["F", "2i", 0.0967, 0.8891, 0.2555], ["F", "2i", 0.2322, 0.4532, 0.56], ["F", "2i", 0.3292, 0.8481, 0.5312], ["F", "2i", 0.358, -0.0011, 0.8633], ["F", "2i", 0.4633, 0.4122, 0.867]], "relaxed_in": "r²SCAN+U (U = 3 eV on Cu and 1 eV on Cr)", "starting_structure": "a guess, made by putting other elements into another crystal's structure, and relaxing or resizing it with learned potentials"}, "values": {"neel_temperature_K": null}, "ground_state": {"method": "r²SCAN+U", "program": "dft", "energy_above_hull_meV_per_atom": 5, "magnetic_order": "antiferromagnetic"}, "notes_on_the_results": {"notes": ["Without a U, this fit gave KCuF₃ five times its measured temperature, so with spins on Cu none of the figures below is given as a value.", "They are fitted to E = −Σ J e·e over pairs of unit vectors, so a positive J favours parallel spins. There are 16 couplings, out to 7.0 Å, which take in those of longer bonds. Of the couplings, 8 are too small to tell from none, and taken as none. The fit has no separate term for one bond within that reach. The fit misses the energies by 0.07 meV per spin, where those energies span 14 meV per spin. With only 7 of the couplings it misses by 0.20, so the others may be standing in for something else, and the results are rough. The spins are Cu 1.0 and Cr 2.0 μB, by the orders' net moments.", "The chief couplings in meV, each with the first atom's number of such neighbours and how their spins lie: Cu–Cr −3.24 (1 at 3.54 Å, opposed), −6.93 (1 at 3.60 Å, opposed), −0.15 (1 at 5.78 Å, opposed), +0.07 (1 at 5.99 Å, parallel); Cr–Cr +0.57 (2 at 5.29 Å, parallel); Cu–Cu −0.14 (1 at 5.68 Å, parallel), −0.30 (1 at 5.78 Å, opposed), −0.13 (1 at 6.49 Å, opposed).", "All of one atom's couplings add up to: Cu +10.7, Cr +21.9 meV. In such a sum each counts as positive where it favours this order. In the model, parallel spins lie 14 meV per spin above this order, with the structure held.", "In the model this order is stable against every small turn, so no spiral, canting or other order lies lower.", "In a classical Monte Carlo (UppASD) it orders at 18 K, against 60 K in mean field. The Curie–Weiss temperature is −51 K.", "Magnons, by UppASD's linear spin-wave theory without anisotropy: their band is 22 meV wide, and long waves travel at 8.3 km/s in the fastest direction and 2.8 in the slowest.", "With the same couplings, quantum spins that all had one S would have mean-field and Curie–Weiss temperatures (S + 1)/S times as large as these classical ones. But the model's moments differ in size, and if the real spins do too, no such factor holds."]}, "run_times": {"this_property": ["r²SCAN+U single point, 28 runs (spin-polarised): from 24 s (17 atoms, 96 k-points) to 57 s (34 atoms, 48 k-points) on 16 vCPUs (AMD EPYC), summing to 18 min.", "UppASD, classical Heisenberg Monte Carlo temperature scan with the model's ground state and spin waves (6 spins and 24 couplings per cell, supercells of some thousands of spins): 28 s on 16 vCPUs (AMD EPYC).", "Together these used 4.9 vCPU-hours."]}}